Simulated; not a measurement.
{"material": "amorphous SiO₂/largely crystalline HfO₂ with an oxide layer of 50% Ba and 50% Bi", "family": "dipole layers between amorphous silica and largely crystalline hafnia", "design": {"dopant": "Ba", "codopant": "Bi", "share": 50}, "added_cations_1e14_per_cm2": {"Ba": 3.63, "Bi": 3.63}, "method": "Learned potentials made this structure. NEP89 quenched the two films, and PET-MAD relaxed them, and then, with every mass set to 25 u, melted the middle of the stack at 5000 K, held it at 3200 K for 4.5 ps, cooled it to 1400 K in 9 ps and then to 100 K, and relaxed it. r²SCAN at 500 eV (PAW, Γ point, dipole correction) then relaxed it for up to 12 steps, towards 0.12 eV/Å. Atoms tagged 0 stayed where the potentials put them, and those tagged 2 moved as one body. The undoped stacks' and crystalline oxides' values were calculated beforehand in the DFT code, with the same PAW files. A threshold shift is the vacuum step of a blank, which is the same stack with a layer of HfO₂, less this stack's.", "check_against_measurements": "This method missed its check: for six elements, differences between mean shifts were 0.32 V off, where 0.25 was allowed and predicting no change gives 0.44. That supports a large change's direction, and not its size. The other quantities are unchecked. No measured shift was compared for Ba. No measured shift was compared for Bi.", "limits": "There is no silicon channel, gate metal or fixed charge, and the layer was put at the interface by hand. The potentials have no explicit long-range electrostatics. PET-MAD's energies favour large dipoles more than r²SCAN's do, so it probably exaggerates differences between layers. The slab's free faces can set its gap. The melt's height is fixed by an assumed volume for each oxide, which the added thickness mostly repeats.", "note": "This is one small glass. Its step scatters from glass to glass by 0.6 to 1.2 V, depending on the layer, so only the mean of many is a prediction. A state's shares are as the DFT code divides it among the atoms, and another division would give other shares.", "zero_of_the_shifts": "The blank only adds HfO₂ to HfO₂, which should shift nothing, yet its vacuum step lies 0.26 ± 0.05 V from that of the stack with no layer, for an unknown cause. So the zero of these shifts is unsure by about that much, and those from the blank were mostly more negative than the measured ones.", "threshold_shift_of_all_cells_V": {"mean": -1.156, "standard_error": 0.077, "cells": 127, "mean_from_the_stack_with_no_layer": -0.893}, "r2SCAN": {"vacuum_step_hafnia_less_silica_eV": -1.533, "slab_gap_eV": 3.915, "highest_filled_state_shares": {"Si": 0.03, "O": 0.94, "Hf": 0.02, "Bi": 0.0, "Ba": 0.01}, "lowest_empty_state_shares": {"Si": 0.01, "O": 0.42, "Hf": 0.03, "Bi": 0.5, "Ba": 0.05}, "threshold_shift_V": -0.068, "largest_force_left_eV_per_angstrom": 0.093, "dopants": {"Ba": {"effective_coordination_number": 6.64, "oxygen_bond_angstrom": 2.748, "share_of_its_oxygens_on_Si": 0.64, "share_of_its_oxygens_on_Hf": 0.36}, "Bi": {"effective_coordination_number": 3.56, "oxygen_bond_angstrom": 2.166, "share_of_its_oxygens_on_Si": 0.57, "share_of_its_oxygens_on_Hf": 0.36}}, "Si_O_Si_bridges": 42, "oxygens_on_one_Si": 12, "O_O_bonds": 0}, "structure_from_the_learned_potentials": {"cell_angstrom": [10.5, 10.5, 30.0], "elements": "Si Si Si Si O Si O O O O O O O O Si O Si O O O O Si Si O Si O Si Si O Si O Si O O Si O O Si Si O Si O O O Si O Si O O O O O O O O Si O O O Si O O O O O O Si O O O Si O O O O Hf Hf Hf O O Hf O Hf O Hf O O Hf O O Hf Hf O O Hf Hf O O Hf Hf O O O O Hf O O Hf O Hf O O Hf O O O O O O O Hf O O O O Hf Hf O O O O O Hf Hf O O O O O O O O Hf Hf O Bi O O Ba O Bi O Ba O Bi Bi Ba O O O Ba O", "tags": "101101010100101010011001100100000010100100011100110111110010110101011110122222222111122111122121111111221112212121212212111211212211122212122222111111111111111111", "positions_angstrom": [[4.779, 9.657, 13.284], [0.029, 0.477, 6.391], [0.385, 9.032, 13.842], [1.787, 0.599, 10.007], [0.359, 4.674, 5.752], [8.089, 2.981, 11.609], [9.82, 3.483, 7.774], [7.238, 1.573, 11.668], [0.684, 6.24, 7.962], [4.332, 10.044, 14.797], [0.181, 1.954, 5.74], [3.672, 9.9, 8.044], [10.428, 7.1, 10.413], [10.15, 7.222, 5.763], [4.589, 3.828, 9.691], [7.643, 7.976, 5.841], [10.402, 5.869, 9.374], [6.54, 6.491, 7.639], [8.519, 3.264, 5.471], [4.925, 0.548, 12.404], [3.565, 6.786, 14.67], [5.299, 6.483, 8.651], [2.772, 0.63, 7.442], [4.251, 4.172, 12.817], [5.745, 1.158, 11.14], [7.267, 3.893, 7.694], [9.726, 9.904, 8.912], [2.964, 4.634, 11.986], [4.418, 3.445, 8.143], [9.18, 8.419, 6.268], [9.658, 9.838, 5.592], [4.358, 3.107, 6.572], [4.987, 6.878, 5.56], [2.139, 1.494, 8.67], [0.572, 3.252, 11.294], [1.559, 10.446, 6.6], [3.564, 8.666, 12.709], [0.732, 6.16, 6.332], [6.57, 6.749, 6.051], [4.962, 7.977, 9.44], [3.713, 6.039, 6.223], [9.44, 8.628, 7.887], [3.912, 6.239, 7.827], [5.181, 2.56, 10.494], [4.343, 9.563, 9.498], [1.296, 7.688, 13.782], [8.556, 4.02, 8.648], [9.779, 0.637, 7.836], [10.225, 9.372, 12.412], [7.815, 6.663, 14.759], [2.232, 6.563, 5.83], [1.25, 1.798, 10.956], [5.483, 5.27, 9.753], [9.988, 6.239, 16.034], [8.157, 3.28, 10.009], [8.964, 7.398, 15.711], [7.074, 5.351, 5.4], [8.817, 5.601, 8.972], [9.672, 2.838, 12.024], [9.993, 3.36, 6.163], [0.355, 4.428, 10.136], [3.088, 10.171, 10.431], [3.708, 4.437, 5.875], [0.666, 9.982, 9.652], [3.584, 1.677, 6.483], [1.557, 3.936, 12.401], [7.146, 3.866, 6.069], [3.207, 4.27, 10.405], [5.612, 10.495, 9.97], [8.612, 9.764, 10.054], [2.84, 7.358, 13.365], [5.812, 2.971, 5.839], [0.765, 2.586, 20.169], [0.712, 6.611, 24.547], [7.716, 6.61, 24.54], [4.215, 10.492, 23.069], [5.964, 2.656, 24.17], [7.715, 10.493, 23.071], [5.964, 4.127, 22.777], [9.467, 6.655, 22.584], [9.464, 2.656, 24.176], [6.038, 2.193, 15.299], [4.097, 9.424, 19.13], [0.887, 9.628, 17.006], [0.77, 9.665, 18.984], [5.966, 6.654, 22.584], [9.465, 4.127, 22.785], [4.432, 4.268, 19.07], [5.217, 0.65, 18.688], [2.115, 8.198, 19.335], [7.935, 9.273, 18.723], [7.715, 5.241, 23.066], [7.711, 3.804, 24.597], [0.746, 5.907, 20.924], [0.715, 5.243, 23.072], [6.232, 1.964, 17.285], [4.314, 5.422, 20.939], [7.58, 0.407, 20.715], [7.799, 4.396, 18.967], [2.363, 1.578, 20.518], [3.61, 9.008, 17.196], [8.229, 8.198, 16.961], [2.461, 1.407, 22.587], [2.464, 9.38, 22.786], [9.568, 1.521, 20.467], [0.736, 0.088, 20.951], [5.974, 8.524, 18.775], [0.713, 10.494, 23.072], [5.966, 1.404, 22.586], [6.037, 6.969, 20.406], [2.461, 6.658, 22.588], [3.962, 2.764, 20.357], [4.215, 5.242, 23.068], [7.353, 0.283, 17.34], [4.216, 6.608, 24.542], [9.541, 0.354, 18.788], [9.464, 9.378, 22.78], [4.215, 3.801, 24.595], [2.482, 0.386, 18.911], [5.965, 9.376, 22.78], [5.782, 1.433, 20.459], [6.205, 2.967, 19.222], [7.666, 5.528, 20.915], [0.714, 1.361, 24.547], [9.285, 5.628, 18.788], [9.4, 6.701, 20.41], [2.464, 2.655, 24.172], [7.757, 3.379, 17.151], [7.713, 9.052, 24.597], [0.711, 9.053, 24.598], [4.258, 7.94, 20.57], [7.486, 4.128, 12.581], [2.617, 6.587, 20.44], [2.463, 7.906, 24.174], [4.215, 9.05, 24.596], [0.715, 3.804, 24.6], [7.739, 8.048, 20.466], [7.715, 1.361, 24.546], [4.197, 0.17, 20.969], [4.214, 1.359, 24.541], [2.465, 4.128, 22.783], [9.464, 1.407, 22.59], [5.965, 7.904, 24.17], [9.464, 7.905, 24.17], [6.016, 5.605, 18.836], [2.691, 0.089, 16.091], [5.868, 5.002, 15.051], [2.861, 6.26, 12.138], [9.45, 0.628, 16.032], [1.176, 10.303, 14.432], [8.897, 8.204, 11.382], [9.613, 8.669, 14.839], [1.751, 6.835, 16.769], [6.091, 8.739, 13.321], [7.884, 4.466, 14.934], [4.417, 3.496, 14.987], [5.651, 7.894, 15.989], [9.818, 8.299, 19.22], [8.554, 3.089, 20.175], [4.479, 3.277, 17.304], [5.866, 6.27, 12.526], [2.877, 5.487, 18.747]]}, "structure_after_r2SCAN": {"cell_angstrom": [10.5, 10.5, 30.0], "elements": "Si Si Si Si O Si O O O O O O O O Si O Si O O O O Si Si O Si O Si Si O Si O Si O O Si O O Si Si O Si O O O Si O Si O O O O O O O O Si O O O Si O O O O O O Si O O O Si O O O O Hf Hf Hf O O Hf O Hf O Hf O O Hf O O Hf Hf O O Hf Hf O O Hf Hf O O O O Hf O O Hf O Hf O O Hf O O O O O O O Hf O O O O Hf Hf O O O O O Hf Hf O O O O O O O O Hf Hf O Bi O O Ba O Bi O Ba O Bi Bi Ba O O O Ba O", "tags": "101101010100101010011001100100000010100100011100110111110010110101011110122222222111122111122121111111221112212121212212111211212211122212122222111111111111111111", "positions_angstrom": [[5.002, 9.658, 13.178], [0.029, 0.477, 6.391], [0.658, 9.094, 13.757], [1.8, 0.595, 10.007], [0.359, 4.674, 5.752], [8.17, 2.945, 11.584], [9.82, 3.483, 7.774], [7.335, 1.534, 11.632], [0.684, 6.24, 7.962], [4.472, 9.942, 14.681], [0.181, 1.954, 5.74], [3.672, 9.9, 8.044], [10.45, 7.089, 10.419], [10.15, 7.222, 5.763], [4.63, 3.818, 9.678], [7.643, 7.976, 5.841], [10.41, 5.869, 9.375], [6.54, 6.491, 7.639], [8.519, 3.264, 5.471], [5.028, 0.59, 12.367], [3.93, 6.778, 14.453], [5.299, 6.483, 8.651], [2.772, 0.63, 7.442], [4.342, 4.191, 12.747], [5.836, 1.162, 11.081], [7.267, 3.893, 7.694], [9.726, 9.904, 8.912], [3.036, 4.634, 11.943], [4.418, 3.445, 8.143], [9.18, 8.419, 6.268], [9.658, 9.838, 5.592], [4.358, 3.107, 6.572], [4.987, 6.878, 5.56], [2.139, 1.494, 8.67], [0.64, 3.265, 11.286], [1.559, 10.446, 6.6], [3.896, 8.611, 12.496], [0.732, 6.16, 6.332], [6.57, 6.749, 6.051], [4.971, 7.979, 9.426], [3.713, 6.039, 6.223], [9.44, 8.628, 7.887], [3.912, 6.239, 7.827], [5.295, 2.575, 10.459], [4.353, 9.56, 9.495], [1.638, 7.799, 13.766], [8.556, 4.02, 8.648], [9.779, 0.637, 7.836], [10.555, 9.412, 12.295], [8.083, 6.617, 14.695], [2.232, 6.563, 5.83], [1.303, 1.802, 10.965], [5.497, 5.271, 9.749], [10.344, 6.249, 15.869], [8.201, 3.251, 9.994], [9.274, 7.373, 15.597], [7.074, 5.351, 5.4], [8.817, 5.601, 8.972], [9.744, 2.835, 12.021], [9.993, 3.36, 6.163], [0.38, 4.432, 10.135], [3.108, 10.182, 10.43], [3.708, 4.437, 5.875], [0.685, 9.984, 9.62], [3.584, 1.677, 6.483], [1.622, 3.959, 12.397], [7.146, 3.866, 6.069], [3.23, 4.203, 10.378], [5.638, 10.495, 9.93], [8.647, 9.762, 10.088], [3.108, 7.378, 13.218], [5.812, 2.971, 5.839], [1.029, 2.43, 19.984], [0.968, 6.441, 24.382], [7.971, 6.44, 24.375], [4.471, 10.322, 22.904], [6.22, 2.486, 24.005], [7.97, 10.324, 22.906], [6.22, 3.957, 22.612], [9.723, 6.485, 22.419], [9.72, 2.486, 24.012], [6.286, 2.032, 15.151], [4.358, 9.26, 18.999], [1.159, 9.446, 16.855], [1.033, 9.499, 18.835], [6.222, 6.484, 22.419], [9.721, 3.957, 22.621], [4.684, 4.115, 18.923], [5.447, 0.514, 18.536], [2.38, 8.045, 19.19], [8.197, 9.184, 18.677], [7.971, 5.072, 22.902], [7.966, 3.634, 24.432], [0.996, 5.738, 20.756], [0.971, 5.074, 22.908], [6.475, 1.832, 17.14], [4.566, 5.25, 20.777], [7.841, 0.213, 20.498], [8.044, 4.251, 18.82], [2.621, 1.421, 20.36], [3.881, 8.898, 17.066], [8.56, 8.169, 16.852], [2.717, 1.237, 22.422], [2.719, 9.21, 22.621], [9.845, 1.38, 20.305], [1.005, -0.065, 20.791], [6.238, 8.394, 18.654], [0.968, 10.324, 22.908], [6.222, 1.234, 22.422], [6.287, 6.809, 20.249], [2.717, 6.488, 22.424], [4.222, 2.601, 20.209], [4.47, 5.072, 22.903], [7.591, 0.173, 17.242], [4.472, 6.439, 24.378], [9.835, 0.231, 18.62], [9.72, 9.208, 22.616], [4.471, 3.631, 24.43], [2.734, 0.238, 18.75], [6.221, 9.206, 22.615], [6.024, 1.283, 20.292], [6.454, 2.829, 19.081], [7.914, 5.35, 20.751], [0.97, 1.191, 24.383], [9.5, 5.512, 18.601], [9.652, 6.534, 20.251], [2.72, 2.486, 24.008], [8.002, 3.25, 16.997], [7.969, 8.882, 24.432], [0.967, 8.884, 24.433], [4.509, 7.764, 20.425], [7.562, 4.095, 12.549], [2.863, 6.415, 20.272], [2.719, 7.736, 24.009], [4.471, 8.881, 24.432], [0.971, 3.634, 24.435], [7.982, 7.875, 20.355], [7.971, 1.191, 24.381], [4.45, 0.006, 20.81], [4.47, 1.189, 24.377], [2.72, 3.958, 22.619], [9.72, 1.237, 22.425], [6.221, 7.734, 24.005], [9.719, 7.735, 24.005], [6.262, 5.452, 18.67], [2.912, 0.023, 16.041], [6.099, 4.891, 14.977], [2.948, 6.262, 12.027], [9.68, 0.567, 15.949], [1.371, 10.397, 14.369], [9.06, 8.276, 11.484], [9.839, 8.647, 14.658], [2.136, 6.732, 16.561], [6.378, 8.837, 13.221], [8.12, 4.423, 14.817], [4.676, 3.352, 14.857], [5.982, 7.964, 15.86], [10.065, 8.19, 19.164], [8.806, 2.924, 20.014], [4.702, 3.11, 17.156], [6.008, 6.267, 12.482], [3.138, 5.335, 18.582]]}, "run_times": ["melt and quench of 2 cells with the learned potential PET-MAD, 64 runs (162 atoms): 2,281 to 5,493 s each on 4 vCPUs (AMD EPYC, Intel Xeon).", "r²SCAN relaxation, 128 runs (162 atoms): 98 to 1,058 s each on 16 vCPUs (AMD EPYC, Intel Xeon).", "HSE06 single point, 4 runs (162 atoms): 398 to 1,083 s each on 16 vCPUs (AMD EPYC, Intel Xeon)."]}